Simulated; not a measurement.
{"formula": "Sc3HfZr2N6", "space_group": "C2/m", "property": "orbital make-up of the electronic states", "method": {"name": "r²SCAN, with Löwdin's projections of the states", "program": "our DFT code", "known_error": "In our tests on 61 crystals, our DFT code and VASP agreed within 0.05 eV on a centre and 1 point on a share nine times in ten, but another choice of orbitals often changes a share by 10 to 60% of itself, and typically moves a centre by 0.1 eV, or by 0.3 for an early metal's d and 0.7 for a metal's p."}, "notes": ["Our DFT code projects the states on free atoms' orbitals, made orthogonal by Löwdin's method, and our own script averages over energy, so counts and shares are approximate.", "A shell's centre is the mean energy of the middle 80% of its filled states, over all its element's atoms, and its marks are the means around their 10% and 90% points. Its count includes its share of the bonds, so a formally empty shell has one too.", "What a shell has below the lowest energy that is counted, as in the 2s bands of N, O and F, is left out, so its count can be short.", "Energies are from the Fermi level, and states are counted down to −12 eV. A shell may have gaps between its marks, so its centre is a mean and needn't be a level. Weight in a distant band can pull a mark far out, and the centre too.", "Densities of states are of both spins, and are converged to about 5%, except beside narrow peaks and in dips. Those at the Fermi level are averaged over about 0.1 eV, so beside a steep edge they take in its tail.", "The rest of the states lies in shells that aren't named, such as most elements' outer s, or in no orbital, as between the atoms. Most metals' empty p shells aren't projected on, so their neighbours' counts and shares take in part of that weight.", "The d shell of Sc is wide enough to take in part of the neighbours' states, so its weight in the filled states and at the Fermi level can be too high.", "These states are calculated without spin–orbit coupling, which would split Hf 5d."], "values": {"filled_shells": {"Sc 3d": {"electrons_per_atom": 1.5, "centre_eV": -4.05, "lower_mark_eV": -6.1, "upper_mark_eV": -0.6}, "Hf 5d": {"electrons_per_atom": 2.2, "centre_eV": -4.78, "lower_mark_eV": -6.5, "upper_mark_eV": -1.1}, "Zr 4d": {"electrons_per_atom": 2.3, "centre_eV": -4.43, "lower_mark_eV": -6.5, "upper_mark_eV": -0.6}, "N 2p": {"electrons_per_atom": 4.2, "centre_eV": -4.82, "lower_mark_eV": -6.3, "upper_mark_eV": -3.4}}, "states_at_the_fermi_level_per_eV_per_atom": 0.24, "mean_states_per_eV_per_atom_in_ranges_from_the_fermi_level": {"−1.5 to 0 eV": 0.15, "−0.3 to 0 eV": 0.22, "0 to 0.3 eV": 0.25, "0 to 1.5 eV": 0.32}, "shares_at_the_fermi_level_percent": {"Zr 4d": 37, "Sc 3d": 31, "N 2p": 18, "Hf 5d": 11, "the rest": 3}, "states_at_the_fermi_level_per_eV_per_atom_of_its_element": {"Sc 3d": 0.29, "Hf 5d": 0.32, "Zr 4d": 0.52, "N 2p": 0.084}}, "structure": {"cell": {"a": 5.551, "b": 9.612, "c": 5.549, "beta": 109.51}, "sites": [["Sc", "2a", 0, 0, 0], ["Sc", "4g", 0, 0.3333, 0], ["Hf", "2d", 0, 0.5, 0.5], ["Zr", "4h", 0, 0.1664, 0.5], ["N", "4i", 0.2535, 0, 0.7482], ["N", "8j", 0.2475, 0.3354, 0.7486]], "relaxed_in": "r²SCAN", "starting_structure": "a calculated one from the Alexandria database"}, "ground_state": {"method": "r²SCAN", "program": "our DFT code", "energy_above_hull_meV_per_atom": 9, "magnetic_order": "none"}, "notes_on_the_results": {"notes": ["Within 1.5 eV of the Fermi level the density of states, per eV and atom and averaged over about 0.1 eV, is highest (0.41) at the upper end of that range. Within 1.5 eV of the Fermi level it is lowest (0.072) at the lower end of that range."]}, "run_times": {"this_property": ["Our DFT code, r²SCAN single point with density of states (12 atoms, 448 k-points, 2,548-point k-mesh for the density of states): 42 s on 16 vCPUs (AMD EPYC)."]}}